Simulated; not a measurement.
{"property": "core-level binding energies and their shifts (XPS)", "surface": "fluorinated wurtzite ZnO(10-10), with 11.9 F per nm²", "species": "TiCl4 (titanium tetrachloride), after a reaction on the surface. It is split into Cl3Ti (bonded to the surface's F, O and Zn) and Cl (bonded to the surface's Zn). Within the adsorbate 1 Ti–Cl bond opened. Within the slab 4 Zn–F and 1 Zn–O bonds opened and 4 Zn–F and 1 Zn–O bonds formed.", "structure_from": "r²SCAN+rVV10 in our DFT code relaxed it, after a search with a learned potential. That search was for the whole adsorbate and met this product on the way, so other products may lie lower, and the barrier to it wasn't calculated. In that functional it lies at -2.28 eV from the clean slab and the free adsorbate.", "series": ["Core levels of the products of the adsorption of the compounds MCl4 on fluorinated wurtzite ZnO(10-10), with 11.9 F per nm², changing the central atom M", "Core levels of the products of the adsorption of TiCl4 on fluorinated crystalline oxides, changing the oxide", "Core levels of the products of the adsorption of TiCl4 on wurtzite ZnO(10-10), changing how the surface is ended"], "slab": "The slab was cut from the bulk crystal, with 4 bilayers, of which the lowest 2 are held. Some of the top layer's O were each exchanged for two F, at places that were sought with the learned potential PET-MAD and ranked in r²SCAN+rVV10. That layer is an oxyfluoride, with about a quarter of the F below the surface. Its back has the same ending, which is held too. Here its cell has 32 F, 64 Zn, 48 O, Ti and 4 Cl in all, on 1.34 nm², which makes 0.75 of the added species per nm². The clean face is metastable, as a rearranged form of a slab of 144 atoms lies about 1.6 eV lower in r²SCAN+rVV10.", "definition": "A binding energy is the energy that takes one electron out of that atom's core shell, with the other electrons relaxed and the nuclei held, as in the main line of an X-ray photoelectron spectrum (XPS). It counts from the clean face's vacuum level, with the substrate's own lines held where they are on the clean face, as spectra are aligned in practice. A measured spectrum counts from the sample's Fermi level, and so lies several eV lower, so it's the distances between the lines here, the substrate's included, that compare with one. A shift is this line less the other, so that a positive one is a higher binding energy. Its initial-state part is the change in the depth of the shell's Kohn–Sham level without a hole, and its final-state part is the rest, which is negative where the hole is better screened. Satellites, multiplets and vibrations are left out.", "method": "Plane-wave PAW DFT in VASP 6.6.1, in r²SCAN, HSE06 and PBEsol, all on that one structure, with a cutoff of 450 eV, real-space projectors, Gaussian smearing of 0.05 eV, the Γ point, and the Coulomb kernel cut off across the vacuum. The PAW files are F, Zn, O, Ti_sv and Cl_GW. Each energy is the difference of two self-consistent total energies, with and without the hole (ΔSCF). The hole is spherical and has no spin, and the rest of the core is frozen. The runs have no spin. The electron leaves the slab. Our own classical correction turns the thin slab, with a hole in every cell, into a thick solid with one hole. It treats the hole as a charge in a layered dielectric (after Komsa and Pasquarello, Phys. Rev. Lett. 110, 095505, 2013), whose permittivity is the slab's own answer to a field in r²SCAN. With a hole the bands' fillings are held, with few or no empty bands, so VASP's warnings of too few bands and of their order are expected. The energy is minimised until a step gains under 3 meV, or for at most 16 steps (twice, if those still gain over 30), in PBEsol from the ground state's orbitals, and then in each other functional from the last one's. That aims at the state which grows out of the ground state, though where the hole pulls an empty level down, electrons can drift into it. Charges are Bader's, from critic2, and count the hole's own. They're only a rough guide to a shift, since a hole makes its atom's basin swell, and the border between two atoms of one element moves easily. So a species' gain of Bader electrons overstates what the hole draws from the slab, most of all where its atom is bonded to the surface. A bond here is a distance within about 0.4 Å of the sum of two covalent radii.", "scale": "The calculation gives only differences, so each functional is made to match one measured line of each element, which no shift depends on: Ti 2p3/2 at 453.8 eV from the Fermi level in titanium (as given by the X-Ray Data Booklet), with HSE06 made to match r²SCAN on TiCl4 gas instead; Cl 2p3/2 at 207.39 eV in HCl gas (as given by Beach, 1985); Zn 2p3/2 at 1021.8 eV from the Fermi level in zinc (as given by the X-Ray Data Booklet), with HSE06 made to match r²SCAN on ZnMe2 gas instead; O 1s at 539.9 eV in H2O gas (as given by Ozaki et al., 2016); F 1s at 694.31 eV in HF gas (as given by Beach, 1985). ", "known_errors": "Our lab check was on OH, water and small molecules on oxides, half of them on TiO₂. r²SCAN missed 14 measured shifts between two lines of one element in one sample by 0.30 eV on average, or 11% of their mean size (HSE06 by 0.31 eV and PBEsol by 0.29 eV), and by 1.1 at most, and had the right sign in 14 of the 14 of 0.2 eV or more. It missed 4 distances between lines of unlike elements by 0.34 eV on average, or 0.16% (HSE06 by 0.26 eV and PBEsol by 0.53 eV), and by 0.5 at most. That met our own marks. It had no case like this one, with such a species on this sort of substrate, so these values' errors may be larger. A transition metal's own line in a compound is less sure: r²SCAN missed 6 measured shifts of Ti, Cr, Fe and Co between gases by 0.45 eV on average, or 18% (HSE06 by 0.30 eV). The scale of Ti and Zn is set in a metallic crystal, and carries over to other materials less well. On such scales r²SCAN's binding energies of gases were off from measurements by -0.1 to +0.1 eV for Sn, -1.2 to -0.3 eV for Ti, -1.1 to -0.3 eV for Cr, +0.3 to +0.4 eV for Fe and +0.2 to +0.9 eV for Co (at most 0.3%), and no other element was tested. A distance between such a line and another element's has that error too, and shifts between like compounds should be surer. On the molecules by which we chose the PAW files, r²SCAN's shifts differed on average from those of all-electron PySCF, whose whole core relaxes, by 0.09 eV for Ti (3%; 3 molecules; 0.10 eV in the final-state part alone), 0.09 eV for Cl (3%; 7 molecules; 0.03 eV in the final-state part alone), 0.14 eV for Zn (6%; 3 molecules; 0.29 eV in the final-state part alone), 0.03 eV for O (2%; 8 molecules; 0.05 eV in the final-state part alone) and 0.03 eV for F (3%; 8 molecules; 0.01 eV in the final-state part alone). In tests on a few insulators and semiconductors, a line moved by 0.03 eV on average and 0.16 at most with the holes twice as far apart, at the same coverage (21 holes, in PBEsol); by 0.03 eV on average and 0.10 at most with a thicker slab (9 holes, in PBEsol); by 0.01 eV on average and 0.08 at most with a finer k-mesh (15 holes, in PBEsol); by 0.03 eV on average and 0.13 at most with a cutoff of 600 eV and exact projectors (9 holes, in r²SCAN). Between our thin slabs of one compound, the distance of the substrate's own lines from each other varies by up to about 0.4 eV (0.7 in SrTiO₃). No shift of a surface species from a free molecule was checked against measurements, and such a one also has the error of the face's vacuum level. The lines are for this coverage, and include the field of the species in the other cells. In three PBEsol tests outside metals, a quarter of the coverage moved a line by 0.14 to 0.37 eV, or 14 to 27% of the species' change to the vacuum level. A line also depends on its structure: bonds 0.02 Å shorter moved one molecule's Hf 4f by 0.22 eV.", "not_calculated": "The lines of 6 further sorts of atom in or beside the species.", "substrate": {"about": "Its own lines are of a hole on one atom near the clean slab's middle, which is only 6 Å under its outermost atoms, moved by their initial-state shifts to the mean of that element's atoms there.", "binding_energy_eV": {"Zn 2p3/2": {"r²SCAN": 1027.9, "HSE06": 1028.14, "PBEsol": 1027.7}, "O 1s": {"r²SCAN": 537.17, "HSE06": 537.24, "PBEsol": 537.19}}, "standard_deviation_of_those_atoms'_levels_in_r²SCAN_eV": {"Zn": 0.08, "O": 0.09}, "electronic_permittivity_in_the_slab's_middle_in_r²SCAN": 4.2, "change_of_the_vacuum_level_from_the_clean_face's_in_r²SCAN_eV": -0.37}, "lines": [{"line": "Ti 2p3/2", "atom": "Ti1", "which_is": "Ti in Cl3Ti, bonded to 3 Cl, and to O and F of the surface", "atoms_like_it_with_itself": 1, "bond_lengths_ang": {"Cl": [2.18, 2.24, 2.61], "surface O": [1.8], "surface F": [1.86]}, "height_over_the_clean_face's_outermost_heavy_atom_ang": 0.2, "rerun": "So r²SCAN and HSE06 were run again from r²SCAN's own ground state, which stops sooner, with less of that transfer, and those are the values here. Where a transfer is real, the first value may be the better one. PBEsol's correction for the images takes the new dipole too. At first r²SCAN gave 464.64 eV.", "doubt": "Its energy was slow to settle, probably as electrons drifted into a level that the hole pulls down. So every functional's value may include some or all of that transfer, and a measured line may be split, or lie higher. ", "binding_energy_eV": {"r²SCAN": 464.89, "HSE06": 465.26, "PBEsol": 464.31}, "shifts": [{"from": "free TiCl4's Ti bonded to 4 Cl", "eV": {"r²SCAN": -0.06, "HSE06": 0.3, "PBEsol": -0.24}, "initial-state_part_in_r²SCAN_eV": 1.26, "final-state_part_in_r²SCAN_eV": -1.32}], "in_r²SCAN": {"bader_charge_without_and_with_the_hole_e": [2.15, 1.89], "species'_gain_of_bader_electrons_with_the_hole": 0.65, "correction_for_the_hole's_images_already_included_eV": 2.71}}, {"line": "Cl 2p3/2", "atom": "Cl2", "which_is": "Cl, bonded to 3 Zn of the surface", "atoms_like_it_with_itself": 1, "bond_lengths_ang": {"surface Zn": [2.34, 2.39, 2.48]}, "height_over_the_clean_face's_outermost_heavy_atom_ang": -0.8, "binding_energy_eV": {"r²SCAN": 206.01, "HSE06": 206.14, "PBEsol": 205.87}, "shifts": [{"from": "free TiCl4's Cl bonded to Ti", "eV": {"r²SCAN": -0.02, "HSE06": 0.08, "PBEsol": -0.16}, "initial-state_part_in_r²SCAN_eV": 1.17, "final-state_part_in_r²SCAN_eV": -1.19}], "in_r²SCAN": {"bader_charge_without_and_with_the_hole_e": [-0.59, 0.04], "species'_gain_of_bader_electrons_with_the_hole": 0.29, "correction_for_the_hole's_images_already_included_eV": 2.59}}, {"line": "Cl 2p3/2", "atom": "Cl3", "which_is": "Cl in Cl3Ti, bonded to Ti, and to 2 Zn of the surface", "atoms_like_it_with_itself": 1, "bond_lengths_ang": {"Ti": [2.61], "surface Zn": [2.35, 2.47]}, "height_over_the_clean_face's_outermost_heavy_atom_ang": 0.4, "binding_energy_eV": {"r²SCAN": 206.01, "HSE06": 206.18, "PBEsol": 205.88}, "shifts": [{"from": "free TiCl4's Cl bonded to Ti", "eV": {"r²SCAN": -0.02, "HSE06": 0.11, "PBEsol": -0.15}, "initial-state_part_in_r²SCAN_eV": 1.1, "final-state_part_in_r²SCAN_eV": -1.12}], "in_r²SCAN": {"bader_charge_without_and_with_the_hole_e": [-0.6, 0.04], "species'_gain_of_bader_electrons_with_the_hole": 0.31, "correction_for_the_hole's_images_already_included_eV": 2.73}}, {"line": "Cl 2p3/2", "atom": "Cl4", "which_is": "Cl in Cl3Ti, bonded to Ti", "atoms_like_it_with_itself": 2, "bond_lengths_ang": {"Ti": [2.18]}, "height_over_the_clean_face's_outermost_heavy_atom_ang": 1.8, "binding_energy_eV": {"r²SCAN": 205.42, "HSE06": 205.61, "PBEsol": 205.3}, "shifts": [{"from": "free TiCl4's Cl bonded to Ti", "eV": {"r²SCAN": -0.61, "HSE06": -0.45, "PBEsol": -0.73}, "initial-state_part_in_r²SCAN_eV": 0.56, "final-state_part_in_r²SCAN_eV": -1.17}], "in_r²SCAN": {"bader_charge_without_and_with_the_hole_e": [-0.47, 0.13], "species'_gain_of_bader_electrons_with_the_hole": 0.32, "range_of_the_like_atoms'_initial-state_shifts_from_this_one_eV": [0.0, 0.22], "correction_for_the_hole's_images_already_included_eV": 2.88}}, {"line": "Zn 2p3/2", "atom": "Zn5", "which_is": "surface Zn bonded to 2 F and 2 O, and to Cl of the species", "atoms_like_it_with_itself": 1, "bond_lengths_ang": {"F": [1.94, 2.07], "O": [2.05, 2.09], "species Cl": [2.35]}, "height_over_the_clean_face's_outermost_heavy_atom_ang": -1.3, "binding_energy_eV": {"r²SCAN": 1028.57, "HSE06": 1028.8, "PBEsol": 1028.28}, "shifts": [{"from": "the substrate's own line", "eV": {"r²SCAN": 0.67, "HSE06": 0.66, "PBEsol": 0.58}, "initial-state_part_in_r²SCAN_eV": 0.09, "final-state_part_in_r²SCAN_eV": 0.58}], "in_r²SCAN": {"bader_charge_without_and_with_the_hole_e": [1.38, 1.96], "correction_for_the_hole's_images_already_included_eV": 2.59}}, {"line": "Zn 2p3/2", "atom": "Zn6", "which_is": "surface Zn bonded to 2 O and 2 F, and to Cl of the species", "atoms_like_it_with_itself": 1, "bond_lengths_ang": {"O": [1.99, 2.01], "F": [2.01, 2.03], "species Cl": [2.39]}, "height_over_the_clean_face's_outermost_heavy_atom_ang": -2.6, "binding_energy_eV": {"r²SCAN": 1028.73, "HSE06": 1028.98, "PBEsol": 1028.41}, "shifts": [{"from": "the substrate's own line", "eV": {"r²SCAN": 0.83, "HSE06": 0.84, "PBEsol": 0.71}, "initial-state_part_in_r²SCAN_eV": 0.52, "final-state_part_in_r²SCAN_eV": 0.31}], "in_r²SCAN": {"bader_charge_without_and_with_the_hole_e": [1.36, 1.96], "correction_for_the_hole's_images_already_included_eV": 2.51}}, {"line": "O 1s", "atom": "O7", "which_is": "surface O bonded to 2 Zn, and to Ti of the species", "atoms_like_it_with_itself": 1, "bond_lengths_ang": {"Zn": [1.99, 2.01], "species Ti": [1.8]}, "height_over_the_clean_face's_outermost_heavy_atom_ang": -1.6, "binding_energy_eV": {"r²SCAN": 537.88, "HSE06": 538.0, "PBEsol": 537.8}, "shifts": [{"from": "the substrate's own line", "eV": {"r²SCAN": 0.71, "HSE06": 0.75, "PBEsol": 0.61}, "initial-state_part_in_r²SCAN_eV": 0.7, "final-state_part_in_r²SCAN_eV": 0.01}], "in_r²SCAN": {"bader_charge_without_and_with_the_hole_e": [-1.16, -0.75], "correction_for_the_hole's_images_already_included_eV": 2.64}}, {"line": "F 1s", "atom": "F8", "which_is": "surface F bonded to Zn, and to Ti of the species", "atoms_like_it_with_itself": 1, "bond_lengths_ang": {"Zn": [2.03], "species Ti": [1.86]}, "height_over_the_clean_face's_outermost_heavy_atom_ang": 0.0, "binding_energy_eV": {"r²SCAN": 692.11, "HSE06": 692.21, "PBEsol": 691.89}, "in_r²SCAN": {"bader_charge_without_and_with_the_hole_e": [-0.69, -0.01], "correction_for_the_hole's_images_already_included_eV": 2.73}}, {"line": "Zn 2p3/2", "atom": "Zn9", "which_is": "surface Zn bonded to 3 O, and to Cl of the species", "atoms_like_it_with_itself": 1, "bond_lengths_ang": {"O": [1.88, 1.97, 1.97], "species Cl": [2.48]}, "height_over_the_clean_face's_outermost_heavy_atom_ang": -2.6, "binding_energy_eV": {"r²SCAN": 1028.15, "HSE06": 1028.37, "PBEsol": 1027.91}, "shifts": [{"from": "the substrate's own line", "eV": {"r²SCAN": 0.25, "HSE06": 0.23, "PBEsol": 0.21}, "initial-state_part_in_r²SCAN_eV": 0.15, "final-state_part_in_r²SCAN_eV": 0.1}], "in_r²SCAN": {"bader_charge_without_and_with_the_hole_e": [1.25, 1.82], "correction_for_the_hole's_images_already_included_eV": 2.49}}], "agreement_of_the_functionals": {"shifts_whose_sign_they_agree_on": 5, "shifts_whose_sign_they_disagree_on": 2, "other_shifts_within_0.1_eV_of_zero_in_one_or_more": 1, "their_mean_span": "0.21 eV, or 54% of the shifts' mean size"}, "clean_face's_top_atoms'_binding_energies_in_r²SCAN_eV": ["F bonded to 2 Zn, 0.0 Å deep: 690.70", "Zn bonded to 2 O and 2 F, 1.2 Å deep: 1028.17", "O bonded to 3 Zn, 1.8 Å deep: 536.53", "F bonded to 3 Zn, 1.9 Å deep: 691.98", "Zn bonded to 3 F and O, 1.4 Å deep: 1028.73", "Zn bonded to 3 O and F, 2.6 Å deep: 1027.94", "O bonded to 4 Zn, 2.6 Å deep: 536.99", "F bonded to 2 Zn, 0.6 Å deep: 691.15"], "structure": {"about": "In Å, with z along the outward normal. The atoms with lines are numbered, and the rest of the species and the slab's nearest atoms follow.", "cell_ang": [[12.903, 0.0, 0.0], [0.0, 10.392, 0.0], [0.0, 0.0, 25.0]], "atoms": ["Ti1 0.00 0.00 0.00", "Cl2 -3.53 0.40 -1.00", "Cl3 1.09 -2.36 0.24", "Cl4 -1.35 -0.59 1.61", "Zn5 -0.32 -3.14 -1.48", "Zn6 -1.99 0.00 -2.78", "O7 -0.32 -0.38 -1.74", "F8 -0.63 1.74 -0.17", "Zn9 -5.31 0.44 -2.72", "Cl 2.08 0.71 0.43", "O -6.85 -0.18 -1.85", "F -2.08 -2.75 -0.76", "O -5.21 -0.21 -4.59", "O -5.25 2.41 -2.72", "O -1.92 -0.26 -4.75", "Zn 1.10 0.49 -2.83", "F -1.84 1.98 -3.11", "F -3.27 -1.56 -3.01", "Zn -0.08 3.38 -1.24", "O -0.24 -5.17 -1.81", "F -1.40 -3.25 -3.24", "O 1.34 -2.90 -2.73", "Zn -3.83 2.69 -1.36", "Zn 2.77 -2.33 -1.57", "F -2.21 3.65 -1.25", "Zn 1.28 -4.84 -2.92", "F 1.51 3.61 -0.16", "Zn 2.78 2.82 -1.39", "Zn -1.89 -5.24 -2.78", "Zn -8.29 0.26 -2.89", "Zn -2.02 -2.22 -4.82", "F -10.06 -0.40 -2.26", "Zn -5.22 2.95 -4.58", "O 1.22 2.40 -2.61"]}, "run_times": ["the ground state of a slab in VASP, in PBEsol and then r²SCAN and then HSE06, with its answer to a field (149 atoms): 3,865 s on 16 vCPUs (Intel Xeon).", "a core hole of a slab in VASP, in PBEsol and then r²SCAN and then HSE06, 9 runs (149 atoms): 2,528 to 5,397 s each on 16 vCPUs (AMD EPYC, Intel Xeon).", "a core hole of a slab in VASP, in r²SCAN and then HSE06 (149 atoms): 6,264 s on 16 vCPUs (Intel Xeon)."]}